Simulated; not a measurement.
{"formula": "ScRh5Ga4", "space_group": "P4/mmm", "property": "optical response and colour of a metal", "method": {"name": "r²SCAN", "program": "dft", "known_error": "In our tests on 21 metals, its reflectance near 633 nm missed the measured one by 4 percentage points in the median, but by 19 to 28 in copper, TiN and AuAl₂, and in an earlier test by 38 in VN."}, "notes": ["The spectrum is that of independent particles, without local fields or spin–orbit coupling. The free electrons' damping isn't calculated, but taken as 0.1 eV. The transitions between bands are smeared by 0.1 eV, and their lifetimes, which would smooth peaks and dips, are left out.", "A reflectance is a flat surface's at normal incidence, and the colour is that of its mirror reflection in daylight. They and ε are means over polarisations. The film is free-standing and has that mean ε, and the sunlight is AM1.5G. The sphere is far smaller than the wavelength, and a value for a range is a mean over photon energy.", "The lowest plasmon is taken as the first energy at which ε₁ rises through zero with an ε₂ under 2, or under 5 if that zero is sharp. The strongest peak of energy loss can lie far higher. Over 8 eV ε₁ often grazes zero, so the plasmon can be many eV wide, and another zero could have counted. Its energy hasn't been tested against measurement."], "values": {"unscreened_plasma_energy_of_free_electrons_eV": 3.81, "least_unscreened_plasma_energy_over_polarisations_eV": 3.15, "polarisation_of_plasmon_and_onset": "across c", "lowest_plasmon_eV": 13.41, "interband_onset_eV": null, "reflectance_percent": {"450 nm": 45, "550 nm": 47, "633 nm": 48, "650 nm": 48}, "permittivity_at_633_nm": {"ε1": 3.6, "ε2": 17}, "interband_ε2": {"0.5 eV": 28, "0.75 eV": 33, "1 eV": 31, "1.25 eV": 26, "1.5 eV": 19, "2 eV": 17, "3 eV": 14, "5 eV": 9.1}, "colour_CIELAB": {"L*": 74, "a*": 0, "b*": 2, "C*": 2}, "sunlight_absorbed_by_an_opaque_piece_percent": 47, "daylight_through_a_10_nm_film_percent": 27, "width_of_hyperbolic_range_eV": 0.0, "absorption_of_a_small_sphere_in_water_um2_per_um3": {"400 to 700 nm": 15, "700 to 1350 nm": 6.2}, "mean_interband_ε2_from_800_to_2500_nm": 28}, "structure": {"cell": {"a": 3.053, "c": 15.124}, "sites": [["Sc", "1a", 0, 0, 0], ["Rh", "1d", 0.5, 0.5, 0.5], ["Rh", "2h", 0.5, 0.5, 0.1103], ["Rh", "2h", 0.5, 0.5, 0.3048], ["Ga", "2g", 0, 0, 0.2054], ["Ga", "2g", 0, 0, 0.402]], "relaxed_in": "r²SCAN", "starting_structure": "a calculated one from the Alexandria database"}, "ground_state": {"method": "r²SCAN", "program": "dft", "energy_above_hull_meV_per_atom": 63, "magnetic_order": "none"}, "notes_on_the_results": {"notes": ["The free electrons' plasma energy is 3.81 eV (4.1 across c and 3.2 along c). The plasmon is given for light polarised across c, where the crystal conducts best. That polarisation's ε₁ first rises through zero at 0.75 eV, but with an ε₂ of 26 that is too damped to count as a plasmon. The lowest zero that is sharp, or has little loss, is the plasmon at 13.41 eV.", "For light polarised across c, the ε₂ of the transitions between bands is already over 1 at 0.3 eV, the lowest energy that is looked at, so no onset is given. A clear window, in which it stays under 1 just above the plasmon, is looked for only where the plasmon lies under 5 eV.", "At 633 nm, depending on the polarisation, it reflects 47% across c and 50% along c, a contrast of 3 points.", "The absorption of a small sphere of it in water has no strong, clear peak between 0.5 and 5 eV, but rises to 45 μm² per μm³ by 5 eV. The sphere's plasmon needs ε₁ near −3.5 and a small ε₂.", "From 0.75 eV to 1.19 eV, ε₁ is negative for one polarisation and positive for another, and that is the widest of several such stretches. But to count as hyperbolic it has to be larger in size than ε₂ in both, and no such range is 0.05 eV wide. Within that stretch it comes nearest at 0.86 eV, where ε is 3.0 + 30i across c and −7.2 + 47i along c."]}, "run_times": {"this_property": ["r²SCAN single point with independent-particle optics (10 atoms, 392 k-points, 150 bands, k·p interpolation between the k-points): 2.1 min on 4 vCPUs (Intel Xeon)."]}}